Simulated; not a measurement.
{"formula": "TaNiPdPt", "space_group": "I-4m2", "property": "optical response and colour of a metal", "method": {"name": "r²SCAN", "program": "dft", "known_error": "In our tests on 21 metals, its reflectance near 633 nm missed the measured one by 4 percentage points in the median, but by 19 to 28 in copper, TiN and AuAl₂, and in an earlier test by 38 in VN."}, "notes": ["The spectrum is that of independent particles, without local fields or spin–orbit coupling. The free electrons' damping isn't calculated, but taken as 0.1 eV. The transitions between bands are smeared by 0.1 eV, and their lifetimes, which would smooth peaks and dips, are left out.", "A reflectance is a flat surface's at normal incidence, and the colour is that of its mirror reflection in daylight. They and ε are means over polarisations. The film is free-standing and has that mean ε, and the sunlight is AM1.5G. The sphere is far smaller than the wavelength, and a value for a range is a mean over photon energy.", "The lowest plasmon is taken as the first energy at which ε₁ rises through zero with an ε₂ under 2, or under 5 if that zero is sharp. The strongest peak of energy loss can lie far higher. Over 8 eV ε₁ often grazes zero, so the plasmon can be many eV wide, and another zero could have counted. Its energy hasn't been tested against measurement."], "values": {"unscreened_plasma_energy_of_free_electrons_eV": 4.24, "least_unscreened_plasma_energy_over_polarisations_eV": 4.07, "polarisation_of_plasmon_and_onset": "along c", "lowest_plasmon_eV": 20.81, "interband_onset_eV": 0.47, "reflectance_percent": {"450 nm": 57, "550 nm": 56, "633 nm": 53, "650 nm": 52}, "permittivity_at_633_nm": {"ε1": 19, "ε2": 27}, "interband_ε2": {"0.5 eV": 1.4, "0.75 eV": 15, "1 eV": 21, "1.25 eV": 27, "1.5 eV": 23, "2 eV": 28, "3 eV": 26, "5 eV": 9.9}, "colour_CIELAB": {"L*": 79, "a*": -1, "b*": -1, "C*": 1}, "sunlight_absorbed_by_an_opaque_piece_percent": 46, "daylight_through_a_10_nm_film_percent": 13, "width_of_hyperbolic_range_eV": 0.0, "absorption_of_a_small_sphere_in_water_um2_per_um3": {"400 to 700 nm": 7.2, "700 to 1350 nm": 3.5}, "mean_interband_ε2_from_800_to_2500_nm": 19}, "structure": {"cell": {"a": 3.835, "c": 7.799}, "sites": [["Ta", "2a", 0, 0, 0], ["Ni", "2b", 0, 0, 0.5], ["Pd", "2c", 0, 0.5, 0.25], ["Pt", "2d", 0, 0.5, 0.75]], "relaxed_in": "r²SCAN", "starting_structure": "a calculated one from the Alexandria database"}, "ground_state": {"method": "r²SCAN", "program": "dft", "energy_above_hull_meV_per_atom": 26, "magnetic_order": "none"}, "notes_on_the_results": {"notes": ["The free electrons' plasma energy is 4.24 eV (4.1 across c and 4.6 along c). The plasmon is given for light polarised along c, where the crystal conducts best. That polarisation's ε₁ first rises through zero at 0.67 eV, but with an ε₂ of 20 that is too damped to count as a plasmon. The lowest zero that is sharp, or has little loss, is the plasmon at 20.81 eV.", "Up to 8 eV, the mean ε₂ of the transitions between bands has local peaks of 31 at 2.2 eV and 31 at 3.4 eV. For light polarised along c, the ε₂ of the transitions between bands first reaches 1 at 0.47 eV. A clear window, in which it stays under 1 just above the plasmon, is looked for only where the plasmon lies under 5 eV.", "At 633 nm, by axis, ε is 22 + 32i across c and 15 + 16i along c. Depending on the polarisation, it reflects 57% across c and 46% along c, a contrast of 11 points.", "Between 0.5 and 5 eV, a small sphere of it in water absorbs with its most prominent peak at 0.59 eV, where its cross-section for each volume is 4.8 μm² per μm³ and ε is −1.8 + 11i for the polarisation that absorbs most. By 5 eV that cross-section has risen further, to 51. The sphere's plasmon needs ε₁ near −3.5 and a small ε₂.", "From 2.86 eV to 3.53 eV, ε₁ is negative for one polarisation and positive for another, and that is the widest of several such stretches. But to count as hyperbolic it has to be larger in size than ε₂ in both, and no such range is 0.05 eV wide. Within that stretch it comes nearest at 3.46 eV, where ε is −3.6 + 29i across c and 4.2 + 35i along c."]}, "run_times": {"this_property": ["r²SCAN single point with independent-particle optics (4 atoms, 1,024 k-points, 73 bands, k·p interpolation between the k-points): 68 s on 4 vCPUs (AMD EPYC)."]}}